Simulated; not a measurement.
{"formula": "CaSnGe", "space_group": "P3m1", "property": "band gap", "method": {"name": "HSE06, without phonons or spin–orbit coupling, but for the values that name the coupling", "program": "dft", "known_error": "In our tests HSE06 closed several narrow gaps, of up to 0.3 eV, and an optical one of 0.75 eV. A zero can also be false where the real crystal has a lower symmetry."}, "structure": {"cell": {"a": 4.228, "c": 5.194}, "sites": [["Ca", "1a", 0, 0, 0], ["Sn", "1b", "1/3", "2/3", 0.4352], ["Ge", "1c", "2/3", "1/3", 0.6665]], "relaxed_in": "r²SCAN", "starting_structure": "a calculated one from the Alexandria database"}, "values": {"band_gap_eV": 0.0, "band_gap_with_spin_orbit_eV": 0.0}, "ground_state": {"method": "r²SCAN", "program": "dft", "energy_above_hull_meV_per_atom": 41, "band_gap_eV": 0.0, "band_gap_with_spin_orbit_eV": 0.0, "magnetic_order": "none"}, "notes_on_the_results": {"notes": ["The valence and conduction bands overlap, by at least 0.58 eV.", "When HSE06 is made self-consistent with spin–orbit coupling, any gap is still under 0.05 eV."]}, "run_times": {"this_property": ["HSE06 single point with band energies (3 atoms, 243 k-points, bands at 6 k-points): 19 s on 16 vCPUs (AMD EPYC).", "HSE06+SOC single point with band energies (3 atoms, 243 k-points, bands at 2 k-points): 2.6 min on 16 vCPUs (AMD EPYC).", "Together these used 47 vCPU-minutes."]}}